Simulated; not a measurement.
{"formula": "P2N7H12Br", "space_group": "P-1", "property": "Bader charges", "method": {"name": "r²SCAN+rVV10, with Bader's analysis of the density", "program": "our DFT code", "known_error": "In our tests on over 100 crystals, our DFT code's and VASP's mean charges of an element differed by 0.01 e in the median, and by about 0.3 e at most, in perchlorates, where our DFT code's match a calculation with all the electrons."}, "notes": ["Sites are numbered by element in the order of the structure's list, and are given only where an element's atoms differ by 0.05 e or more.", "A Bader charge is not an oxidation state: in a salt it's usually smaller, and in an alloy it also counts how the atoms share the space.", "Our own script averages the atoms' charges, and gives any maximum of the density on a bond between two like atoms of a non-metal or metalloid to those atoms.", "The remaining notes are on the crystal's structure and ground state.", "In a crystal of molecules, the gap in r²SCAN+rVV10 was typically 35 to 45% narrower than by G₀W₀ in our tests."], "values": {"mean_charges_e": {"P": 3.68, "N": -1.72, "H": 0.45, "Br": -0.74}, "charges_of_unlike_sites_e": {"N1": -1.65, "N2": -2.21, "N3": -1.66, "N4": -1.63, "N5": -1.66, "N6": -1.64, "N7": -1.61}, "mean_basin_volumes_Å3": {"P": 3.5, "N": 17.9, "H": 3.4, "Br": 39.8}}, "structure": {"cell": {"a": 5.799, "b": 7.336, "c": 10.902, "alpha": 107.21, "beta": 104.43, "gamma": 90.58}, "sites": [["P", "2i", 0.0894, 0.3663, 0.1996], ["P", "2i", 0.2814, 0.6949, 0.4367], ["N", "2i", 0.1487, 0.1439, 0.1638], ["N", "2i", 0.1394, 0.4917, 0.3525], ["N", "2i", 0.1835, 0.8541, 0.3631], ["N", "2i", 0.201, 0.658, 0.8581], ["N", "2i", 0.2619, 0.7193, 0.5871], ["N", "2i", 0.2592, 0.4588, 0.1295], ["N", "2i", 0.428, 0.2628, 0.5402], ["H", "2i", 0.026, 0.0427, 0.1613], ["H", "2i", 0.0066, 0.8448, 0.3159], ["H", "2i", 0.1234, 0.6452, 0.5983], ["H", "2i", 0.2977, 0.5482, 0.8266], ["H", "2i", 0.2826, 0.7477, 0.95], ["H", "2i", 0.2613, 0.9908, 0.4067], ["H", "2i", 0.2596, 0.3863, 0.0342], ["H", "2i", 0.3159, 0.1037, 0.1664], ["H", "2i", 0.3165, 0.8469, 0.6598], ["H", "2i", 0.2839, 0.6032, 0.152], ["H", "2i", 0.3219, 0.3386, 0.4874], ["H", "2i", 0.3782, 0.257, 0.6223], ["Br", "2i", 0.3655, 0.1535, 0.837]], "relaxed_in": "r²SCAN+rVV10", "starting_structure": "a calculated one from the Materials Project"}, "ground_state": {"method": "r²SCAN+rVV10", "program": "our DFT code", "energy_above_hull_meV_per_atom": 9, "magnetic_order": "none"}, "run_times": {"this_property": ["Our DFT code, r²SCAN+rVV10 single point with Bader charges (44 atoms, 96 k-points): 26 s on 16 vCPUs (AMD EPYC)."]}}